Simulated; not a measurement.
{"formula": "Si", "crystal": "Si", "space_group": "Fd-3m", "property": "how much a point defect lowers the lattice thermal conductivity", "of": {"defect": "I on Si's site", "site": "8a (0.125, 0.125, 0.125)", "charge": 1, "unpaired_electrons": 0, "guest's_distance_from_that_site_in_r²SCAN_Å": 0.0, "masses_amu": {"I": 126.9, "Si": 28.1}, "1e20_per_cm3_as_percent_of_the_atoms": 0.2}, "series": ["Defects on Si's site in Si, at a charge of +1, as scatterers of heat", "I on Si's site in Si, at each charge, as a scatterer of heat", "I on Si's site in different crystals, at a charge of +1, as a scatterer of heat"], "method": {"programs": "VASP 6.6.1 for the forces, phono3py 4.13 for three-phonon scattering and the Boltzmann equation, FourPhonon 1.3 for four-phonon scattering, and our own scripts for the sum over the three lowest branches, isotope scattering (by Tamura's formula), relaxations, force constants and T-matrix", "steps": ["The defect's spin and starting structure were taken from a separate search of ours in VASP, among several structures. By that search's energies in r²SCAN, set against HSE06's band edges, this is its stable charge for Fermi levels from 0.4 to 0.99 eV above the valence-band top, in a gap of 1.14 eV.", "It was relaxed in r²SCAN in supercells of 64 and 216 sites, and from r²SCAN's structure in HSE06 and in PBEsol in 64, each at that method's own lattice constants, in a uniform background charge. Since one k-point can distort a defect in the small supercell, r²SCAN relaxed it there with 4 symmetric ones, and the force that one alone then leaves was taken out of the other two methods' relaxations. Its distances and stretching constants are given for the large supercell in r²SCAN, and for the small one in the other two.", "In each of those, force constants were calculated for the guest and its first neighbours, and for any far-moved or spin-bearing atoms and their neighbours, by moves of ±0.02 Å, with symmetry used for equivalent atoms. HSE06 and PBEsol take the change from the small supercell to the large one from r²SCAN. Further out, to about 11 Å, the change in the force constants comes from the defect's strain and the pure crystal's third-order constants.", "Each phonon's rate of scattering is the T-matrix's, which holds to all orders for one defect in an endless crystal (after Mingo and others, 2010). It's averaged over the defect's orientations, multiplied by the concentration, and added to the phonon's other rates. A rate that is given for a frequency is a weighted mean over the phonons within about 12% of it, each scaled to it as the fourth power (or within about 20% and as the square, for the pure crystal's). So near a sharp resonance it can be far from the rate at that very frequency. Mass and bonds interfere, so their separate parts don't add up to the whole. A resonance here is a frequency at which one scattering channel's phase shift rises through an odd multiple of π/2, where that channel scatters as strongly as it can. It may be sharp or very broad, and is counted only if the shift goes on by at least 0.1π before it falls back. The shifts are found with the crystal's spectrum smoothed over about 0.2% of its highest frequency, so a resonance that needs a sharper feature of that spectrum, such as a flat band's edge, isn't counted. In 200 tests on coarser grids of frequencies and wavevectors, 96% gave the same result within 3%. In the others the lowest resonance moved by up to 60%, or was found on only one grid.", "The pure crystal was relaxed in each method, at 0 K and with no thermal expansion. HSE06's was relaxed in r²SCAN with the hybrid's change in the forces and stress added, as found in a supercell of 64 atoms.", "Its harmonic force constants come from moving each atom by ±0.02 Å, in r²SCAN in a supercell of 216 atoms. HSE06's and PBEsol's are those, plus the method's own difference from r²SCAN in 64 atoms. Each supercell has one k-point, away from Γ, and a cutoff of 420 eV.", "Its third- and fourth-order constants were fitted to the forces in small, randomly shaken supercells, in r²SCAN and in PBEsol. HSE06 has no fit of its own. It takes r²SCAN's, with the third order multiplied by 1.02, the ratio of the two methods' cubic forces in one shaken supercell.", "The conductivity is the lattice's alone, with three-phonon, four-phonon and natural isotope scattering, and is a mean over directions unless one is named. Relaxation times were summed over a mesh of 29,791 wavevectors, except in the three lowest branches, which our own script summed over 6,000 distinct ones that crowd towards Γ. There the three- and four-phonon rates are interpolated, with the three-phonon ones near Γ calculated on meshes two and four times as fine. For longer waves than were calculated, both are taken to fall as the square of the frequency. What the full solution of the Boltzmann equation adds to the relaxation times' result was taken from a mesh of 9,261 wavevectors, and the tunnelling between branches was added."], "known_error": "This method missed our pass mark against measurements at 300 K. For 11 impurities that give few free carriers, r²SCAN's added thermal resistivity is typically off by a factor of 1.6, either way, where the mark was 1.5. The worst three are off by 2.5 to 3, and the conductivity itself typically by 22%. Of 21 pairs of their samples that differ clearly, 15 are in the right order. A twelfth impurity gave no result. It's much worse for dopants that give free carriers. For five in Si, 3C-SiC and GaN, the measured added resistivity is typically four times r²SCAN's, and can be far more, probably because the carriers' own scattering is left out. So these values aren't those of a crystal with that many free carriers. The change in the force constants is cut off beyond the nearest atoms, in every method alike. Against r²SCAN's own forces for a frozen sound wave, on ten dopants, that put the bonds' part of the scattering off by about 10% in the middle of the acoustic band, and by a typical factor of 1.5 (2.7 at worst) at the lowest frequencies tested, either way. Against published calculations of 12 defects, r²SCAN's added resistivity is within 40% for nine. For three shallow dopants it's about two to four times smaller than theirs, which we haven't explained."}, "results": {"r²SCAN": {"mean_conductivity_at_300_K_without_free_carriers_W_per_m_K": {"pure": 159, "1e17 per cm³": 157, "1e18 per cm³": 147, "1e19 per cm³": 113, "1e20 per cm³": 51.6, "1e21 per cm³": 14.6}, "defects_per_cm3_that_lower_it_by": {"a tenth": 1.6e+18, "half": 3.5e+19}, "with_1e20_defects_per_cm3": {"fall_at_300_K_percent": 68, "added_thermal_resistivity_at_300_K_m_K_per_kW": 13, "conductivity_at_300_K_with_part_of_the_scattering_W_per_m_K": {"the change of mass alone": 69.2, "the change of the bonds alone": 66.2}, "other_conductivities_W_per_m_K": {"at 200 K": {"pure": 285, "with_defects": 67.3}, "at 400 K": {"pure": 110, "with_defects": 43.0}, "at 600 K": {"pure": 67.1, "with_defects": 32.4}, "with boundaries that limit free paths to 20 nm, at 300 K": {"pure": 17.9, "with_defects": 12.7}, "with boundaries that limit free paths to 100 nm, at 300 K": {"pure": 46.2, "with_defects": 22.3}, "with boundaries that limit free paths to 1000 nm, at 300 K": {"pure": 95.0, "with_defects": 30.8}}, "below_which_half_of_the_heat_is_carried_by_relaxation_times_at_300_K": {"frequency_THz": {"pure": 3.1}, "free_path_nm": {"pure": 370}}, "mean_scattering_rates_of_phonons_at_300_K_per_ns": {"1 THz": {"by_their_mass_alone": 0.39, "in_the_pure_crystal": 0.95}, "1.5 THz": {"in_the_pure_crystal": 2.5}, "2 THz": {"by_their_mass_alone": 16, "in_the_pure_crystal": 5.5}, "3 THz": {"by_their_mass_alone": 330, "in_the_pure_crystal": 14}, "4 THz": {"by_their_mass_alone": 88, "in_the_pure_crystal": 41}, "6 THz": {"by_their_mass_alone": 63, "in_the_pure_crystal": 53}}}, "lowest_resonance": {"frequency_THz": 2.1}, "the_guest's_neighbours": [{"to": "4 Si", "distance_Å": 2.82, "stretching_constant_eV_per_Å2": 0.7}], "Si's_neighbours_in_the_pure_crystal": [{"to": "4 Si", "distance_Å": 2.36, "stretching_constant_eV_per_Å2": 7.8}], "principal_stiffnesses_against_moving_that_atom_alone_eV_per_Å2": {"I": [3.5, 3.5, 3.5], "Si in the pure crystal": [13.8, 13.8, 13.8]}}, "HSE06": {"mean_conductivity_at_300_K_without_free_carriers_W_per_m_K": {"pure": 167, "1e17 per cm³": 165, "1e18 per cm³": 154, "1e19 per cm³": 116, "1e20 per cm³": 53.0, "1e21 per cm³": 15.0}, "defects_per_cm3_that_lower_it_by": {"a tenth": 1.4e+18, "half": 3.3e+19}, "with_1e20_defects_per_cm3": {"fall_at_300_K_percent": 68, "added_thermal_resistivity_at_300_K_m_K_per_kW": 13, "conductivity_at_300_K_with_part_of_the_scattering_W_per_m_K": {"the change of mass alone": 72.1, "the change of the bonds alone": 67.6}, "other_conductivities_W_per_m_K": {"at 200 K": {"pure": 302, "with_defects": 69.2}, "at 400 K": {"pure": 116, "with_defects": 44.2}, "at 600 K": {"pure": 70.9, "with_defects": 33.4}, "with boundaries that limit free paths to 20 nm, at 300 K": {"pure": 18.1, "with_defects": 12.7}, "with boundaries that limit free paths to 100 nm, at 300 K": {"pure": 46.6, "with_defects": 22.3}, "with boundaries that limit free paths to 1000 nm, at 300 K": {"pure": 97.0, "with_defects": 30.8}}, "below_which_half_of_the_heat_is_carried_by_relaxation_times_at_300_K": {"frequency_THz": {"pure": 3.0}, "free_path_nm": {"pure": 440}}, "mean_scattering_rates_of_phonons_at_300_K_per_ns": {"1 THz": {"by_their_mass_alone": 0.39, "in_the_pure_crystal": 0.88}, "1.5 THz": {"by_their_mass_alone": 2.7, "in_the_pure_crystal": 2.3}, "2 THz": {"by_their_mass_alone": 16, "in_the_pure_crystal": 5.0}, "3 THz": {"by_their_mass_alone": 330, "in_the_pure_crystal": 13}, "4 THz": {"by_their_mass_alone": 87, "in_the_pure_crystal": 39}, "6 THz": {"by_their_mass_alone": 63, "in_the_pure_crystal": 56}}}, "lowest_resonance": {"frequency_THz": 2.1}, "the_guest's_neighbours": [{"to": "4 Si", "distance_Å": 2.79, "stretching_constant_eV_per_Å2": 0.9}], "Si's_neighbours_in_the_pure_crystal": [{"to": "4 Si", "distance_Å": 2.35, "stretching_constant_eV_per_Å2": 8.1}], "principal_stiffnesses_against_moving_that_atom_alone_eV_per_Å2": {"I": [3.6, 3.6, 3.6], "Si in the pure crystal": [14.3, 14.3, 14.3]}}, "PBEsol": {"mean_conductivity_at_300_K_without_free_carriers_W_per_m_K": {"pure": 127, "1e17 per cm³": 126, "1e18 per cm³": 118, "1e19 per cm³": 90.4, "1e20 per cm³": 43.2, "1e21 per cm³": 13.0}, "defects_per_cm3_that_lower_it_by": {"a tenth": 1.5e+18, "half": 3.7e+19}, "with_1e20_defects_per_cm3": {"fall_at_300_K_percent": 66, "added_thermal_resistivity_at_300_K_m_K_per_kW": 15, "conductivity_at_300_K_with_part_of_the_scattering_W_per_m_K": {"the change of mass alone": 59.3, "the change of the bonds alone": 56.4}, "other_conductivities_W_per_m_K": {"at 200 K": {"pure": 231, "with_defects": 57.3}, "at 400 K": {"pure": 87.3, "with_defects": 35.4}, "at 600 K": {"pure": 52.9, "with_defects": 26.3}, "with boundaries that limit free paths to 20 nm, at 300 K": {"pure": 15.3, "with_defects": 10.9}, "with boundaries that limit free paths to 100 nm, at 300 K": {"pure": 36.2, "with_defects": 18.4}, "with boundaries that limit free paths to 1000 nm, at 300 K": {"pure": 73.1, "with_defects": 25.3}}, "below_which_half_of_the_heat_is_carried_by_relaxation_times_at_300_K": {"frequency_THz": {"pure": 2.6}, "free_path_nm": {"pure": 540}}, "mean_scattering_rates_of_phonons_at_300_K_per_ns": {"1 THz": {"by_their_mass_alone": 0.5, "in_the_pure_crystal": 1.1}, "1.5 THz": {"by_their_mass_alone": 3.9}, "2 THz": {"by_their_mass_alone": 29, "in_the_pure_crystal": 6.3}, "3 THz": {"by_their_mass_alone": 140, "in_the_pure_crystal": 21}, "4 THz": {"by_their_mass_alone": 53, "in_the_pure_crystal": 66}, "6 THz": {"by_their_mass_alone": 51, "in_the_pure_crystal": 84}}}, "lowest_resonance": {"frequency_THz": 1.9}, "the_guest's_neighbours": [{"to": "4 Si", "distance_Å": 2.8, "stretching_constant_eV_per_Å2": 1.1}], "Si's_neighbours_in_the_pure_crystal": [{"to": "4 Si", "distance_Å": 2.35, "stretching_constant_eV_per_Å2": 7.7}], "principal_stiffnesses_against_moving_that_atom_alone_eV_per_Å2": {"I": [3.4, 3.4, 3.4], "Si in the pure crystal": [13.1, 13.1, 13.1]}}}, "structure": {"host": {"cell_in_Å": {"r²SCAN": {"a": 5.44}, "HSE06": {"a": 5.432}, "PBEsol": {"a": 5.436}}, "sites_in_r²SCAN": [["Si", "8a", 0.125, 0.125, 0.125]], "origin_choice": 2, "starting_structure": "a measured one from the Crystallography Open Database"}, "the_guest's_place_in_r²SCAN_as_fractions_of_the_cell": [0.125, 0.125, 0.125], "nearby_atoms_in_r²SCAN_in_Å_from_the_guest_with_x_along_a_and_y_in_the_plane_of_a_and_b": [["I", 0.0, 0.0, 0.0], ["Si", 1.63, -1.63, 1.63], ["Si", 1.63, 1.63, -1.63], ["Si", -1.63, 1.63, 1.63], ["Si", -1.63, -1.63, -1.63], ["Si", 0.03, 2.77, 2.77], ["Si", 0.03, -2.77, -2.77], ["Si", -2.77, -2.77, 0.03], ["Si", -2.77, -0.03, 2.77], ["Si", 2.77, 2.77, 0.03], ["Si", 2.77, -0.03, -2.77], ["Si", -0.03, 2.77, -2.77], ["Si", -2.77, 0.03, -2.77], ["Si", -2.77, 2.77, -0.03], ["Si", -0.03, -2.77, 2.77], ["Si", 2.77, -2.77, -0.03], ["Si", 2.77, 0.03, 2.77]]}, "notes": {"on all the methods": ["These values are for this defect alone, spread at random, with no clusters or precipitates. The higher concentrations may be far more than the crystal can dissolve.", "A charged defect comes with free carriers or with other defects that balance its charge, and their own scattering is left out, as is any heat that carriers conduct. For a shallow dopant, the free carriers can scatter more than the dopant does.", "Spin–orbit coupling is left out.", "In r²SCAN, the added resistivity at 1e20 per cm³ changes by 2.7% without the finest mesh of wavevectors, by relaxation times.", "The pure crystal's own force constants and scattering rates were calculated once beforehand, in 83 core-hours, which the runs below leave out.", "VASP prints its BRMIX warning once in a charged cell's first, rough run, since that starts from neutral atoms' density. That one is harmless."], "on r²SCAN": ["Left free, it lost some of the symmetry of r²SCAN's structure in the small supercell, but gained only 7 meV by that. The single k-point lacks that symmetry too and is the likely cause, so it was relaxed again with the symmetry held, and that is the structure used."], "on HSE06": ["Left free, it lost some of the symmetry of r²SCAN's structure in the small supercell, but gained under 1 meV by that. The single k-point lacks that symmetry too and is the likely cause, so it was relaxed again with the symmetry held, and that is the structure used."], "on PBEsol": ["Left free, it lost some of the symmetry of r²SCAN's structure in the small supercell, but gained only 3 meV by that. The single k-point lacks that symmetry too and is the likely cause, so it was relaxed again with the symmetry held, and that is the structure used."]}, "run_times": ["r²SCAN relaxation in VASP, 3 runs (64 to 216 atoms): 443 to 1,078 s each on 32 vCPUs (AMD EPYC, Intel Xeon).", "r²SCAN relaxation in VASP (64 atoms): 41 s on 16 vCPUs (AMD EPYC).", "r²SCAN force constants in VASP (64 atoms): 402 s on 16 vCPUs (AMD EPYC).", "the change in the force constants, and the supercell's stability, 4 runs: 1 to 2 s each on 4 vCPUs (AMD EPYC, Intel Xeon).", "r²SCAN force constants in VASP, 3 runs (216 atoms): 717 to 1,232 s each on 32 vCPUs (AMD EPYC, Intel Xeon).", "the T-matrix, and the Boltzmann equation in phono3py, 3 runs: 302 to 356 s each on 16 vCPUs (AMD EPYC, Intel Xeon).", "the scattering's phase shifts, for any resonances, 3 runs: 70 to 110 s each on 16 vCPUs (AMD EPYC, Intel Xeon).", "HSE06 relaxation in VASP, 2 runs (64 atoms): 259 to 324 s each on 16 vCPUs (Intel Xeon).", "HSE06 force constants in VASP (64 atoms): 1,165 s on 16 vCPUs (AMD EPYC).", "PBEsol relaxation in VASP, 2 runs (64 atoms): 50 to 86 s each on 16 vCPUs (AMD EPYC, Intel Xeon).", "PBEsol force constants in VASP (64 atoms): 178 s on 16 vCPUs (AMD EPYC)."]}